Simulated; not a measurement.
{"formula": "Bi6Ti3TeO18", "space_group": "P1", "property": "point defect", "of": {"defect": "Ti on Bi's site", "site": ["Bi", "1a", 0.6044, -0.0001, 0.2019]}, "method": {"name": "r²SCAN supercell at one k-point, searched from several starting structures in PBEsol, corrected for its size, and set against HSE06's band edges", "program": "VASP 6.6.1, with our DFT code for the band edges and the permittivity, and pydefect 0.10.1 for the correction"}, "notes": ["The band edges are HSE06's, by our DFT code, 3.7 eV apart. Aligned by the mean electrostatic potential, HSE06's valence-band top lies 0.53 eV below r²SCAN's, and its conduction-band bottom 0.39 eV above r²SCAN's, whose gap is 2.83 eV with the supercell's settings. These values leave out spin–orbit coupling, which narrows the ground state's gap by 0.03 eV. Unless it is said below, a deep level stays put while those edges move, so its depth changes by that edge's shift.", "Each charge's spin was chosen at a k-point that splits degenerate levels, and in PBEsol unless another came close there, so a higher one may be the true one. Only the nearest neighbours are listed, so longer bonds may be left out."], "caution": "Some of these results are doubtful; see the notes after them.", "structure": {"cell": {"a": 5.355, "b": 5.39, "c": 13.001, "alpha": 90.06, "beta": 101.88, "gamma": 90.17}, "sites": [["Bi", "1a", 0, 0, 0], ["Bi", "1a", 0.069, 0.4882, 0.2043], ["Bi", "1a", 0.2771, 0.4822, 0.6084], ["Bi", "1a", 0.4698, 0.5054, 0.0008], ["Bi", "1a", 0.6044, -0.0001, 0.2019], ["Bi", "1a", 0.7654, 0.0079, 0.6141], ["Ti", "1a", 0.1909, 0.0474, 0.4177], ["Ti", "1a", 0.3586, 0.0377, 0.7761], ["Ti", "1a", 0.8703, 0.5439, 0.7802], ["Te", "1a", 0.6909, 0.5577, 0.4242], ["O", "1a", 0.0495, 0.0741, 0.2794], ["O", "1a", 0.0679, 0.281, 0.7287], ["O", "1a", 0.1135, 0.7778, 0.7322], ["O", "1a", 0.2752, 0.2644, 0.098], ["O", "1a", 0.287, 0.7645, 0.0971], ["O", "1a", 0.3372, 0.0809, 0.5824], ["O", "1a", 0.3895, 0.3635, 0.4119], ["O", "1a", 0.3886, 0.0427, 0.9122], ["O", "1a", 0.4837, 0.8557, 0.4077], ["O", "1a", 0.5686, 0.3401, 0.7514], ["O", "1a", 0.6441, 0.84, 0.7543], ["O", "1a", 0.6802, 0.5479, 0.2782], ["O", "1a", 0.6973, 0.5858, 0.5755], ["O", "1a", 0.7744, 0.2676, 0.0978], ["O", "1a", 0.7858, 0.7655, 0.0991], ["O", "1a", 0.9228, 0.287, 0.4628], ["O", "1a", 0.9734, 0.5407, 0.9157], ["O", "1a", 0.9861, 0.7785, 0.452]], "relaxed_in": "r²SCAN", "starting_structure": "a guess, made by putting other elements into another crystal's structure, and relaxing or resizing it with learned potentials"}, "values": {"stable_charges": null, "transition_levels": null, "formation_energy_with_fermi_level_at_valence_band_top_eV": null, "formation_energy_with_fermi_level_in_mid_gap_eV": null}, "ground_state": {"method": "r²SCAN", "program": "our DFT code", "energy_above_hull_meV_per_atom": 0, "magnetic_order": "none"}, "notes_on_the_results": {"notes": ["Charges from +1 to −1 were calculated, in a supercell of 112 atoms whose images lie 10.8 Å apart. There, at one mean-value k-point, away from Γ, VASP relaxed 14 defect structures with PBEsol, and then, with r²SCAN, the best at each charge that the defect held. A relaxation stops, often at its first step in the second functional, once it is predicted to gain under 4 meV more in the first or 8 meV in the second, and that gain is counted. One that runs out of steps may have up to 50 meV left. The size correction (after Kumagai and Oba) uses a static permittivity of 50 to 73 by axis. Of three sites it is on the one that is lowest at a charge of +1, by 0.04 and 0.16 eV in PBEsol. Its other charges were started only there, and on another site its levels may differ. Of the six sites that Bi has, only three were calculated.", "The defect's levels aren't settled, since at a charge of −1 a run didn't finish or didn't settle.", "The study goes on without counting those runs of the defect, so none of the numbers below is settled. As the Fermi level rises through the gap, the defect's charge goes from +1 to −1. (+1/−1) isn't settled: at a charge of 0, the search for a trapped electron found only one that has at most a quarter of its orbital on any one atom, and whose depth this method can't give. Such a carrier can still be a small polaron that one atom shares with its neighbours. By r²SCAN or r²SCAN+rVV10, with the self-interaction taken out, most that we examined had over two thirds of their orbital on seven atoms. Whatever that state's energy, the charges +1 and −1 cross 2.43 eV above the valence-band top and 1.31 eV below the conduction-band bottom, so the donor level is at least that deep. The charge of −1 may not be stable at all, since the state at a charge of 0 may lie lower.", "At a charge of +1, it has 6 O at 1.82 to 2.56 Å, where Bi had 6 O at 2.20 to 2.63 Å, and lies 0.5 Å off the site. At a charge of −1, it has 5 O at 1.69 to 2.10 Å, where Bi had 6 O at 2.20 to 2.63 Å (of which 1 O is now 3.15 Å away), and lies 0.8 Å off the site, and one O atom has moved 1.6 Å towards the defect's site.", "Formation energy, not settled: 1.58 eV with the Fermi level in mid-gap (−0.30 eV at the valence-band top and 0.82 eV at the conduction-band bottom), under the conditions of growth that favour the defect most, with chemical potentials, counted from the elements at 0 K, of −7.39 eV for Ti and −1.45 eV for Bi, in equilibrium with solid Bi₆Te₂O₁₅, solid Bi₂Ti₄O₁₁ from the Materials Project and solid Bi₂O₂(TeO₃) from the Materials Project. Under the conditions that favour it least, it costs 0.28 eV more. Where the energy is below zero, the defect would form until it had moved the Fermi level.", "At a charge of −1 at least one starting structure didn't settle, or rearranged the whole cell, and is left out. Where Ti has a partly filled d or f shell, its levels are less sure, since r²SCAN misplaces such a shell.", "These further numbers aren't settled. A state at a charge of 0 isn't counted, since a carrier might trap itself more deeply. If it is counted, then by r²SCAN's own states, at +1, 0 and −1, the metastable (+1/0) lies 0.52 eV below the conduction-band bottom. At a charge of 0 the search for a trapped electron found one that is bound by 0.52 eV, but only 21% of it lies on its leading atom. The distortion that traps the electron costs 1.22 eV, so that its light would peak at 2.00 eV.", "The remaining notes are on the crystal's structure and ground state.", "Without spin–orbit coupling, a wide gap in r²SCAN of an oxide of Bi is typically within about 10% of the measured edge of absorption."], "on_the_method": {"known_error": "This sort of defect wasn't checked systematically, but donors' levels deeper than 0.1 eV were 0.4 eV from measured ones on average, and anion vacancies' 0.6 eV; formation energies were 0.5 eV off for Schottky and Frenkel pairs, nearly all in halides, and a like calculation of neutral oxygen vacancies was 0.8 eV off."}}, "run_times": {"this_property": ["Our DFT code, r²SCAN single point (28 atoms, 30 k-points): 14 s on 16 vCPUs (AMD EPYC).", "Our DFT code, HSE06 single point with band energies (28 atoms, 30 k-points, bands at 5 k-points): 8.2 min on 16 vCPUs (AMD EPYC).", "Our DFT code, r²SCAN single point with band energies (28 atoms, 60 k-points, bands at 4 k-points): 24 s on 16 vCPUs (AMD EPYC).", "Our DFT code, r²SCAN DFPT Γ-point phonons, permittivity and Born charges with their ground state (28 atoms, 40 k-points, further k-points of its own for the field's response): 3.9 min on 16 vCPUs (AMD EPYC).", "Our DFT code, r²SCAN DFPT Γ-point phonons with their ground state (28 atoms, 168 k-points): 23 min on 16 vCPUs (AMD EPYC).", "pydefect, finite-size charge corrections, 19 runs: 2 to 4 s each on 4 vCPUs, summing to 53 s.", "Its runs, timed or not, include those on the perfect crystal, and any on an element, but not those behind its hull of competing phases."]}}